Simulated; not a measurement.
{"formula": "TiCrRhGa", "space_group": "F-43m", "property": "optical response and colour of a metal", "method": {"name": "r²SCAN", "program": "dft", "known_error": "In our tests on 21 metals, its reflectance near 633 nm missed the measured one by 4 percentage points in the median, but by 19 to 28 in copper, TiN and AuAl₂, and in an earlier test by 38 in VN."}, "notes": ["The spectrum is that of independent particles, without local fields or spin–orbit coupling. The free electrons' damping isn't calculated, but taken as 0.1 eV. The transitions between bands are smeared by 0.1 eV, and their lifetimes, which would smooth peaks and dips, are left out.", "A reflectance is a flat surface's at normal incidence, and the colour is that of its mirror reflection in daylight. They and ε are means over polarisations. The film is free-standing and has that mean ε, and the sunlight is AM1.5G. The sphere is far smaller than the wavelength, and a value for a range is a mean over photon energy. The dip is the lowest clear local minimum from 390 to 750 nm, and its place is only rough.", "These are the figures of the magnetic order that is given, and can change much with that order. The plasma energy and colour can be far off if the moments are false.", "The lowest plasmon is taken as the first energy at which ε₁ rises through zero with an ε₂ under 2, or under 5 if that zero is sharp. The strongest peak of energy loss can lie far higher. Over 8 eV ε₁ often grazes zero, so the plasmon can be many eV wide, and another zero could have counted. Its energy hasn't been tested against measurement.", "The remaining notes are on the crystal's structure and ground state.", "r²SCAN puts the magnetic metals Cr, Fe and Co too low in energy beside many of their compounds, so one that has been made can seem unstable, most of all where that element is among its competing phases.", "r²SCAN can give a metal moments that are too large, or that the real one lacks, and can choose the wrong order."], "values": {"unscreened_plasma_energy_of_free_electrons_eV": 2.86, "lowest_plasmon_eV": 15.26, "interband_onset_eV": null, "reflectance_percent": {"450 nm": 50, "550 nm": 51, "633 nm": 54, "650 nm": 54}, "permittivity_at_633_nm": {"ε1": 15, "ε2": 27}, "dip_in_reflectance": {"wavelength_nm": 470, "reflectance_percent": 50}, "interband_ε2": {"0.5 eV": 16, "0.75 eV": 16, "1 eV": 10, "1.25 eV": 8.1, "1.5 eV": 7.2, "2 eV": 26, "3 eV": 22, "5 eV": 9.8}, "colour_CIELAB": {"L*": 77, "a*": 2, "b*": 2, "C*": 2}, "sunlight_absorbed_by_an_opaque_piece_percent": 51, "daylight_through_a_10_nm_film_percent": 18, "absorption_of_a_small_sphere_in_water_um2_per_um3": {"400 to 700 nm": 8.6, "700 to 1350 nm": 2.5}, "mean_interband_ε2_from_800_to_2500_nm": 11}, "structure": {"cell": {"a": 6.141}, "sites": [["Ti", "4a", 0, 0, 0], ["Cr", "4c", 0.25, 0.25, 0.25], ["Rh", "4d", 0.75, 0.75, 0.75], ["Ga", "4b", 0.5, 0.5, 0.5]], "relaxed_in": "r²SCAN", "starting_structure": "a calculated one from the Open Quantum Materials Database"}, "ground_state": {"method": "r²SCAN", "program": "dft", "energy_above_hull_meV_per_atom": 85, "magnetic_order": "ferromagnetic"}, "notes_on_the_results": {"notes": ["The mean ε₁ first rises through zero at 0.57 eV, but with an ε₂ of 22 that is too damped to count as a plasmon. The lowest zero that is sharp, or has little loss, is the plasmon at 15.26 eV.", "Up to 8 eV, the mean ε₂ of the transitions between bands has a local peak of 28 at 1.9 eV. It is already over 1 at 0.3 eV, the lowest energy that is looked at, so no onset is given. A clear window, in which it stays under 1 just above the plasmon, is looked for only where the plasmon lies under 5 eV.", "Between 0.5 and 5 eV, a small sphere of it in water absorbs with its most prominent peak at 0.97 eV, where its cross-section for each volume is 4.5 μm² per μm³ and ε is 7.9 + 12i. By 5 eV that cross-section has risen further, to 54. The sphere's plasmon needs ε₁ near −3.5 and a small ε₂."]}, "run_times": {"this_property": ["r²SCAN single point with independent-particle optics (4 atoms, 16×16×16 k-mesh, 65 bands, k·p interpolation between the k-points, spin-polarised): 2.1 min on 4 vCPUs (Intel Xeon)."]}}